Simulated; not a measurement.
{"formula": "MoPt12Ga3", "space_group": "P4/mmm", "property": "electric field gradients and quadrupole couplings", "method": {"name": "r²SCAN", "program": "dft", "known_error": "These runs use the DFT code's usual PAW data, as the ground state did."}, "notes": ["The gradients are for atoms at rest. Vzz is the tensor's principal value of largest size. A coupling is the size of eQVzz/h, for the isotope's tabulated quadrupole moment Q (Stone, IAEA, INDC(NDS)-0833, 2021). A site's number counts its element's sites in the structure's order.", "Spin–orbit coupling is left out, which can move the gradients at and beside Pt. In our tests it moved some heavy elements' by next to nothing, and Bi's in Bi₂Se₃ by over half.", "The gradients are those of the magnetic state, whose order, uneven filling of the orbitals or slight distortion can give a site a gradient or an asymmetry that the structure's symmetry forbids. Where it makes a site's atoms differ, the largest is given. An NQR line leaves out the hyperfine field of that order, which would split it.", "The remaining notes are on the crystal's structure and ground state.", "r²SCAN can give a metal moments that are too large, or that the real one lacks, and can choose the wrong order."], "caution": "Some of these results are doubtful; see the notes after them.", "structure": {"cell": {"a": 3.921, "c": 15.661}, "sites": [["Mo", "1a", 0, 0, 0], ["Pt", "1c", 0.5, 0.5, 0], ["Pt", "1d", 0.5, 0.5, 0.5], ["Pt", "2h", 0.5, 0.5, 0.2486], ["Pt", "4i", 0, 0.5, 0.1229], ["Pt", "4i", 0, 0.5, 0.3755], ["Ga", "1b", 0, 0, 0.5], ["Ga", "2g", 0, 0, 0.2584]], "relaxed_in": "r²SCAN", "starting_structure": "a calculated one from the Alexandria database"}, "values": {"sites": {"Mo": {"Vzz_1e21_V_per_m2": 0.37, "asymmetry": 0.0, "isotope": "95Mo", "quadrupole_coupling_size_MHz": 0.197, "highest_NQR_line_MHz": 0.059}, "Pt1": {"Vzz_1e21_V_per_m2": -3.33, "asymmetry": 0.0, "Vzz_axis": "along c"}, "Pt2": {"Vzz_1e21_V_per_m2": -12.4, "asymmetry": 0.0, "Vzz_axis": "along c"}, "Pt3": {"Vzz_1e21_V_per_m2": -13.5, "asymmetry": 0.0, "Vzz_axis": "along c"}, "Pt4": {"Vzz_1e21_V_per_m2": -11.5, "asymmetry": 0.07, "Vzz_axis": "at right angles to c"}, "Pt5": {"Vzz_1e21_V_per_m2": -13.9, "asymmetry": 0.1, "Vzz_axis": "at right angles to c"}, "Ga1": {"Vzz_1e21_V_per_m2": 0.06, "asymmetry": 0.0, "isotope": "69Ga", "quadrupole_coupling_size_MHz": 0.259, "highest_NQR_line_MHz": 0.13}, "Ga2": {"Vzz_1e21_V_per_m2": 0.55, "asymmetry": 0.0, "isotope": "69Ga", "quadrupole_coupling_size_MHz": 2.26, "highest_NQR_line_MHz": 1.13}}}, "ground_state": {"method": "r²SCAN", "program": "dft", "energy_above_hull_meV_per_atom": 17, "magnetic_order": "ferromagnetic", "kind_of_order_is_decided_in_this_method": false}, "notes_on_the_results": {"notes": ["At Pt1, a coarser mesh of k-points changes the gradient by 6%.", "By Löwdin's projections in the DFT code, Pt2's d orbitals hold 8.95 electrons, and dxy + dx²−y² − (dxz + dyz)/2 − dz² is +0.06, with z along the axis of Vzz; Pt3's d orbitals hold 8.99 electrons, and dxy + dx²−y² − (dxz + dyz)/2 − dz² is +0.04, with z along the axis of Vzz; Pt5's d orbitals hold 8.97 electrons, and dxy + dx²−y² − (dxz + dyz)/2 − dz² is +0.04, with z along the axis of Vzz. These counts move charge from anions to cations, so they compare only between sites with like neighbours, and to about 0.03 electron. A positive imbalance makes Vzz more positive, but uneven p orbitals, which aren't counted, often outweigh it.", "The gradient at Pt1, Pt2, Pt3, Pt4 and Pt5 is what is left of large parts that cancel.", "At Mo, Ga1 and Ga2, a coarser mesh of k-points may change the gradient by up to a quarter, or by 0.04 × 10²¹ V/m² where it is small.", "We haven't compared a gradient at Pt1, Pt2, Pt3, Pt4 and Pt5 with measurement, so the known error doesn't cover it.", "The remaining notes are on the crystal's structure and ground state.", "The magnetic order is undecided, since the lowest states are too close to rank with confidence."]}, "run_times": {"this_property": ["r²SCAN single point with electric field gradients (16 atoms, 768 k-points, spin-polarised): 3.1 min on 16 vCPUs (Intel Xeon).", "r²SCAN single point with electric field gradients on a coarser k-mesh as a check (16 atoms, 392 k-points, spin-polarised): 4.4 min on 4 vCPUs (Intel Xeon).", "r²SCAN single point (16 atoms, 1,152 k-points, spin-polarised): 2.5 min on 16 vCPUs (Intel Xeon).", "Together these used 1.8 vCPU-hours."]}}